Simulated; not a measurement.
{"formula": "Na2Sc2ZrS6", "space_group": "C2/m", "property": "spin–orbit splittings at the band edges", "method": {"name": "r²SCAN with spin–orbit coupling", "program": "dft", "known_error": "In our tests on 11 semiconductors with no atom heavier than tellurium, r²SCAN's split-off energies were typically 5% under the measured ones (in Carrier and Wei, arXiv:cond-mat/0403409), while its gaps are usually too narrow, and its spin splittings have had only one test against measurement (Sakano et al., arXiv:1205.3005)."}, "notes": ["The bands, and so the gap, were made self-consistent with spin–orbit coupling, with no atom moved.", "The crystal has an inversion, which with time reversal keeps every level twofold, so no band's spins are split.", "Coordinates of k are in the reciprocal axes of the conventional cell.", "The remaining notes are on the crystal's structure and ground state.", "The gap in r²SCAN is typically 20 to 30% too narrow, by our tests."], "values": {"r²SCAN_gap_without_the_coupling_eV": 1.81, "r²SCAN_gap_with_the_coupling_eV": 1.78, "valence_top_at": "Γ", "conduction_bottom_at": "zone-boundary point k = (0.5, 0.5, −0.5)", "valence_spin_splitting_meV": 0, "valence_spin_splitting_coefficient_α_eV_Å": 0, "conduction_spin_splitting_meV": 0, "conduction_spin_splitting_coefficient_α_eV_Å": 0}, "structure": {"cell": {"a": 6.465, "b": 11.169, "c": 7.019, "beta": 107.92}, "sites": [["Na", "4g", 0, 0.1677, 0], ["Sc", "4h", 0, 0.3335, 0.5], ["Zr", "2c", 0, 0, 0.5], ["S", "4i", 0.2586, 0, 0.2858], ["S", "8j", 0.2366, 0.1662, 0.7144]], "relaxed_in": "r²SCAN", "starting_structure": "a calculated one from the Alexandria database"}, "ground_state": {"method": "r²SCAN", "program": "dft", "energy_above_hull_meV_per_atom": 0, "magnetic_order": "none"}, "notes_on_the_results": {"notes": ["Without the coupling, neither edge is a threefold level that lies clear of the other bands, so no split-off energy is given."]}, "run_times": {"this_property": ["r²SCAN+SOC single point with band energies (11 atoms, 36 k-points, with a search for the band edges over many further k-points): 8 s on 16 vCPUs (AMD EPYC)."]}}